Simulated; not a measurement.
{"formula": "Sn5SeS4", "space_group": "C2/m", "property": "Seebeck coefficient against doping and temperature", "of": {"carriers": "holes"}, "method": {"name": "Boltzmann equation at a constant relaxation time, on r²SCAN's bands with spin–orbit coupling and without rVV10", "program": "The DFT code and BoltzTraP2 26.3.1", "known_error": "In our tests on 18 doped crystals with gaps under 1 eV in r²SCAN, it missed 76 measured coefficients by 24 μV/K in the median, and nine in ten by under 100. Our checks add no k-points between the lines that a note describes, so a value can occasionally be off by several times what they show, above all where many bands cross near an edge, as in a supercell."}, "notes": ["Each mass is that of one parabolic band with as many holes and the same conductivity or Seebeck coefficient. Those are of the holes alone, and count the undoped crystal's own among them.", "The values without an axis are for grains of all orientations side by side. In so low a symmetry the axes are the conductivity's principal ones, which are found anew at each doping and temperature.", "While one sign of carrier conducts, the coefficient depends on how the relaxation time changes with energy, and not on its length. The second set of values has scattering in proportion to the density of states, which in doped crystals missed measurements by more, nearly always falling short, and sometimes had the wrong sign.", "Doping only moves the Fermi level in the static crystal's bands, which is crude at 10²¹ per cm³. Phonon drag and polarons are left out, and whether the crystal can be so doped or so heated isn't calculated.", "The remaining notes are on the crystal's structure and ground state.", "The ground state's two gaps alone don't show whether spin–orbit coupling has inverted the bands."], "caution": "Some of these results are doubtful; see the notes after them.", "values": {"net_doping_per_cm3": [1e+18, 1e+19, 1e+20, 1e+21], "seebeck_coefficient_microvolt_per_K": {"300 K": [null, 246, 88, 39], "600 K": [-27, 41, 144, 70], "900 K": [-16, 4, 130, 95]}, "seebeck_coefficient_with_scattering_by_density_of_states_microvolt_per_K": {"300 K": [null, 216, 68, -5], "600 K": [null, null, 108, 6], "900 K": [8, 21, 90, 21]}, "seebeck_coefficient_by_axis_microvolt_per_K": {"best conducting": {"300 K": [71, 245, 88, 39], "600 K": [-29, 39, 144, 69], "900 K": [-16, 4, 130, 94]}, "second": {"300 K": [null, 245, 87, 39], "600 K": [-22, 45, 144, 70], "900 K": [-13, 7, 132, 94]}, "third": {"300 K": [null, null, null, 39], "600 K": [null, null, 143, 71], "900 K": [-18, 2, 129, 95]}}, "conductivity_over_relaxation_time_1e18_per_ohm_m_s": {"300 K": [null, 2.3, 18, 120], "600 K": [5.8, 5.9, 17, 120], "900 K": [14, 14, 19, 110]}, "conductivity_over_relaxation_time_by_axis_1e18_per_ohm_m_s": {"best conducting": {"300 K": [0.69, 2.4, 18, 120], "600 K": [5.9, 6.0, 17, 120], "900 K": [14, 14, 19, 120]}, "second": {"300 K": [null, 2.3, 18, 120], "600 K": [5.8, 5.9, 17, 120], "900 K": [14, 14, 19, 110]}, "third": {"300 K": [null, null, null, 120], "600 K": [null, null, 17, 120], "900 K": [14, 14, 19, 110]}}, "undoped_seebeck_coefficient_microvolt_per_K": {"300 K": -56, "600 K": -34, "900 K": -18}, "undoped_seebeck_coefficient_with_scattering_by_density_of_states_microvolt_per_K": {"300 K": null, "600 K": null, "900 K": 6}, "undoped_seebeck_coefficient_by_axis_microvolt_per_K": {"best conducting": {"300 K": null, "600 K": -37, "900 K": -18}, "second": {"300 K": null, "600 K": -30, "900 K": -15}, "third": {"300 K": null, "600 K": null, "900 K": -20}}, "undoped_conductivity_over_relaxation_time_1e18_per_ohm_m_s": {"300 K": null, "600 K": 5.8, "900 K": 14}, "undoped_conductivity_over_relaxation_time_by_axis_1e18_per_ohm_m_s": {"best conducting": {"300 K": 0.68, "600 K": 5.9, "900 K": 14}, "second": {"300 K": null, "600 K": 5.8, "900 K": 14}, "third": {"300 K": null, "600 K": null, "900 K": 14}}, "undoped_carriers_of_each_sign_per_cm3": {"300 K": 1.3e+18, "600 K": 1.4e+19, "900 K": 4.2e+19}, "fermi_level_below_the_valence_band_top_eV": {"300 K": [-0.06, -0.02, 0.08, 0.38], "600 K": [-0.07, -0.05, 0.06, 0.36], "900 K": [-0.06, -0.06, 0.03, 0.34]}, "conductivity_mass_in_electron_masses": {"300 K": [null, 0.12, 0.15, 0.24], "600 K": [0.15, 0.16, 0.17, 0.24], "900 K": [0.18, 0.18, 0.19, 0.25]}, "seebeck_mass_in_electron_masses": {"300 K": [null, 0.75, 0.66, 1.3], "600 K": [0.71, 0.71, 0.7, 1.2], "900 K": [0.76, 0.76, 0.78, 1.1]}, "highest_power_factor_over_relaxation_time_1e10_W_per_m_K2_s": {"300 K": null, "600 K": 58, "900 K": 100}, "doping_at_that_power_factor_per_cm3": {"300 K": null, "600 K": 1e+21, "900 K": 1e+21}, "seebeck_coefficient_at_that_power_factor_microvolt_per_K": {"300 K": null, "600 K": 70, "900 K": 95}, "with_a_coefficient_of_at_least_100_microvolt_per_K": {"highest_power_factor_over_relaxation_time_1e10_W_per_m_K2_s": {"600 K": 38, "900 K": 100}, "doping_at_that_power_factor_per_cm3": {"600 K": 3e+20, "900 K": 9e+20}, "seebeck_coefficient_at_that_power_factor_microvolt_per_K": {"600 K": 100, "900 K": 100}}, "gap_of_these_bands_eV": 0.15}, "structure": {"cell": {"a": 13.652, "b": 4.116, "c": 10.084, "beta": 119.44}, "sites": [["Sn", "2a", 0, 0, 0], ["Sn", "4i", 0.2024, 0, 0.8048], ["Sn", "4i", 0.3973, 0, 0.6065], ["Se", "2c", 0, 0, 0.5], ["S", "4i", 0.2015, 0, 0.2948], ["S", "4i", 0.4044, 0, 0.1044]], "relaxed_in": "r²SCAN+rVV10", "starting_structure": "a calculated one from the Alexandria database"}, "ground_state": {"method": "r²SCAN+rVV10", "program": "dft", "energy_above_hull_meV_per_atom": 84, "magnetic_order": "none"}, "notes_on_the_results": {"notes": ["The undoped crystal's own electrons and holes change the coefficient by 10 μV/K or more up to 10¹⁹ per cm³ at 300 K, up to 10²⁰ at 600 K and up to 10²⁰ at 900 K, and the second set's often at heavier doping and lower temperature too. Those values, of which some even have their sign reversed, hang on the gap, and on giving electrons and holes the same relaxation time. r²SCAN usually makes a gap too narrow. HSE06 gives these bands a gap of 0.13 eV.", "The bands have a gap of 0.15 eV, against a gap or overlap of under 0.05 eV without spin–orbit coupling.", "Within 0.3 eV of their top, the valence bands have maxima at a point near k = (0.06, 0.04, 0.42) (one valley), at a point near k = (0.6, 0.48, −0.46) (2 valleys, 0.01 eV lower) and at a point near k = (0.87, 0, −0.54) (one valley, 0.01 eV lower). Here k is in the reciprocal axes of the conventional cell. Valleys with a barrier of under 15 meV between them count as one. Where two bands cross, the interpolation can make the crossing look like a valley.", "The sums count the calculated bands' states within 1.2 eV of the band edges, with BoltzTraP2's limit on the Fermi function's argument (fd._FD_XMAX) set to 60. For the second set, our script finds the mean squared velocity at each energy in bins of 0.005 meV, on up to eight randomly shifted k-meshes.", "BoltzTraP2 interpolated the bands from 3,468 k-points that symmetry leaves distinct, and misses further points near the edges by about 1 meV. The crystal's lattice planes lie up to 8.8 Å apart, so each k-point near a band edge was put on a line of 12 across the zone, at right angles to those planes. As a check, the sums were repeated with lines of half as many, and with a Fourier series that is smoother from one line to the next, and on a coarser mesh of the interpolated bands, each time with other random shifts. That changes the given tables of Seebeck coefficients and conductivities by 5% or less, with a coefficient's size taken as at least 86 μV/K and at most 500. Any that it changes by over 5%, or doesn't give, is null, as is an axis's coefficient wherever its conductivity is. So is any mass or power factor that rests on one, or itself changes by over 10%, or whose best doping isn't settled.", "If the real crystal has a gap, even HSE06 may leave it too narrow or closed, since the structure was relaxed without one, which can move the bonds that set it.", "The undoped values hang on the gap, and the coefficient above all on the assumption that electrons and holes have the same relaxation time. At 900 K the two sets disagree even in its sign, so the bands alone don't settle it.", "The highest power factor is sought among the dopings of 10¹⁷ to 10²¹ per cm³ that give the coefficient the carriers' own sign, and leave the Fermi level within 0.5 eV of the gap. At 600 and 900 K it is still rising at one of those limits. At 600 and 900 K its coefficient is under 100 μV/K in size, so the carriers' own conduction of heat would leave a poor thermoelectric.", "The remaining notes are on the crystal's structure and ground state.", "The ground state's bands, in r²SCAN+rVV10, touch or overlap only slightly, and that functional can close a real gap."]}, "run_times": {"this_property": ["r²SCAN single point, 2 runs (10 atoms): 10 s (48 k-points) and 12 s (144 k-points) on 4 vCPUs (Intel Xeon).", "r²SCAN single point with band energies (10 atoms, 108 k-points, bands at 158 k-points): 25 s on 16 vCPUs (Intel Xeon).", "r²SCAN single point with band energies, 3 runs (10 atoms, 108 k-points): from 20 s (bands at 7 k-points) to 31 s (bands at 52 k-points) on 4 vCPUs (Intel Xeon), summing to 77 s.", "r²SCAN+SOC single point with band energies, 4 runs (10 atoms, 108 k-points): from 34 s (bands at 43 k-points) to 79 s (bands at 243 k-points) on 16 vCPUs, summing to 3.4 min.", "r²SCAN+SOC single point with band energies, 11 runs (10 atoms, 108 k-points): from 44 s (bands at 243 k-points) to 4.2 min (bands at 244 k-points) on 16 vCPUs (Intel Xeon), summing to 22 min.", "BoltzTraP2, band interpolation and Boltzmann transport, 2 runs (10 atoms, 8 bands, 3,468 irreducible k-points): 2.1 to 2.4 min each on 16 vCPUs (Intel Xeon).", "BoltzTraP2, band interpolation and Boltzmann transport, 2 runs (10 atoms, 8 bands): 99 s (3,468 irreducible k-points) and 2.4 min (2,593 irreducible k-points) on 4 vCPUs (Intel Xeon).", "BoltzTraP2, band interpolation and search for valleys (10 atoms, 8 bands, 797 irreducible k-points): 17 s on 4 vCPUs (AMD EPYC).", "Together these used 8.4 vCPU-hours."]}}